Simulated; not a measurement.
{"formula": "GaSe", "space_group": "P6_3mc", "property": "point defect", "of": {"defect": "O on Se's site", "site": ["Se", "2b", "1/3", "2/3", 0.6116]}, "method": {"name": "r²SCAN+rVV10 supercell at one k-point, searched from several starting structures in PBEsol, corrected for its size, and set against HSE06's band edges", "program": "VASP 6.6.1, with our DFT code for the band edges and the permittivity, and pydefect 0.10.1 for the correction"}, "notes": ["O₂ is taken as no richer than at 1000 K and 1 bar, and all else is at 0 K.", "The remaining notes are on the crystal's structure and ground state.", "The gap in r²SCAN+rVV10 is typically 20 to 30% too narrow, by our tests."], "caution": "Some of these results are doubtful; see the notes after them.", "values": {"host_band_gap_eV": 1.86, "stable_charges": [0], "transition_levels": [], "formation_energy_with_fermi_level_at_valence_band_top_eV": {"0": 0.98, "-1": 2.88}, "formation_energy_with_fermi_level_in_mid_gap_eV": 0.98, "growth_for_these_energies": {"favours_the_defect": "most", "chemical_potentials_from_elements_at_0_K_eV": {"O": -3.59, "Se": -1.35}, "in_equilibrium_with": ["solid GaO from our own calculations"]}}, "structure": {"cell": {"a": 3.755, "c": 32.175}, "sites": [["Ga", "2a", 0, 0, 0], ["Ga", "2a", 0, 0, 0.0756], ["Ga", "2b", "1/3", "2/3", 0.2496], ["Ga", "2b", "1/3", "2/3", 0.3252], ["Se", "2a", 0, 0, 0.2137], ["Se", "2a", 0, 0, 0.3612], ["Se", "2b", "1/3", "2/3", 0.464], ["Se", "2b", "1/3", "2/3", 0.6116]], "relaxed_in": "r²SCAN+rVV10", "starting_structure": "a measured one from the Crystallography Open Database"}, "ground_state": {"method": "r²SCAN+rVV10", "program": "our DFT code", "energy_above_hull_meV_per_atom": 0, "magnetic_order": "none"}, "notes_on_the_results": {"notes": ["Charges from +2 to −2 were calculated, in a supercell of 144 atoms whose images lie 11.3 Å apart. There, at one mean-value k-point, away from Γ, VASP relaxed 16 defect structures with PBEsol, and then, with r²SCAN+rVV10, the best at each charge that the defect held. A relaxation stops, often at its first step in the second functional, once it is predicted to gain under 4 meV more in the first or 8 meV in the second, and that gain is counted. One that runs out of steps may have up to 50 meV left. The size correction (after Kumagai and Oba) uses a static permittivity taken as 6.0 to 10.3 by axis. In our DFT code's perturbation theory with r²SCAN a polar vibration is too near zero in frequency to fix the permittivity, and that vibration is taken as real and very soft. Of three sites it is on the one that is lowest at a charge of 0, by 0.00 and 0.00 eV in PBEsol. Its other charges were started only there, and on another site its levels may differ. Of the four sites that Se has, only three were calculated.", "Aligned by the mean electrostatic potential, HSE06's valence-band top lies 0.19 eV below r²SCAN+rVV10's, and its conduction-band bottom 0.26 eV above r²SCAN+rVV10's, whose gap is 1.42 eV with the supercell's settings. Unless it is said below, a deep level stays put while those edges move, so its depth changes by that edge's shift.", "The defect is neutral at every Fermi level, with no level in the gap. No negative state was found to be stable in the gap (though the crossing (0/−1) lies only 0.04 eV inside the conduction band).", "At a charge of 0, it has 3 Ga at 1.98 Å, where Se had 3 Ga at 2.46 Å, and lies 0.7 Å off the site.", "These further numbers aren't settled. A state at a charge of −2 isn't counted, since a carrier is too loosely held for this method to be trusted on its energy. If it is counted, then by r²SCAN+rVV10's own states, at 0, −1 and −2, (0/−2) lies 0.06 eV below the conduction-band bottom. A carrier in a wide orbital is counted from its band edge there, and moves with it from r²SCAN to HSE06. The energy of so spread an electron depends on the cell. At its one k-point, the perfect crystal's lowest empty level lies 0.31 eV above the conduction-band bottom.", "At a charge of −1, where it isn't stable, the last carriers may be the band's own, which only so small a cell holds near the defect. An electron that might trap itself beside it wasn't sought. Only the nearest neighbours are listed, so longer bonds may be left out."], "on_the_method": {"known_error": "This sort of defect wasn't checked systematically, but donors' levels deeper than 0.1 eV were 0.4 eV from measured ones on average, and anion vacancies' 0.6 eV; formation energies were 0.5 eV off for Schottky and Frenkel pairs, nearly all in halides, and a like calculation of neutral oxygen vacancies was 0.8 eV off."}}, "run_times": {"this_property": ["Our DFT code, r²SCAN single point, 2 runs (16 atoms): 11 s (36 k-points) and 18 s (200 k-points) on 4 vCPUs (AMD EPYC).", "Our DFT code, r²SCAN single point with band energies, 2 runs (16 atoms, 36 k-points): 21 s (bands at 42 k-points) and 29 s (bands at 3 k-points) on 4 vCPUs.", "Our DFT code, HSE06 single point with band energies (16 atoms, 49 k-points, bands at 3 k-points): 3.7 min on 16 vCPUs (Intel Xeon).", "Our DFT code, r²SCAN single point with band energies (16 atoms, 64 k-points, bands at 4 k-points): 18 s on 4 vCPUs (Intel Xeon 6975P-C).", "Our DFT code, r²SCAN DFPT Γ-point phonons, permittivity and Born charges with their ground state (16 atoms, 64 k-points, 288-point k-mesh for the density and further k-points of its own for the field's response): 3.0 min on 16 vCPUs (AMD EPYC).", "pydefect, finite-size charge corrections, 13 runs: 2 to 4 s each on 4 vCPUs (Intel Xeon), summing to 36 s.", "Its runs, timed or not, include those on the perfect crystal, and any on an element, but not those behind its hull of competing phases."]}}